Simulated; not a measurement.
{"material": "amorphous Si₄₂N₃₉H₁₉ at 2.081 g/cm³", "family": "covalent amorphous films", "design": {"base": "Si", "second": "N", "second_percent": 39, "third": "H", "third_percent": 19, "fourth": null, "fourth_percent": 0, "packing": 77}, "nominal_atomic_percent": {"H": 19.0, "N": 39.0, "Si": 42.0}, "method": "One cell of this glass, which learned potentials quenched from the melt and DFT then relaxed. One cell's values scatter about the glass's. Springs hindered gas molecules from forming while it was hot, and where there is Si they also hinder any O from bonding to C or H. The density is an input. So fast a quench leaves far more dangling bonds than a real film has, and the composition may really crystallise or unmix. VASP then calculated the cells in r²SCAN+rVV10 at one k-point, without spin. A cell counts as relaxed if no force is over 0.15 eV/Å. A learned potential proposes how the ions follow a strain or a field, and directions in which it slides are pinned. That can leave one cell's modulus a fifth too high. The moduli are Voigt's averages, an upper bound. Neighbours are counted within 0.4 Å of the sum of their covalent radii but not across four-membered rings, and their means are over the atoms other than hydrogen. The mean bond length averages each kind of bond's median, and leaves out bonds to hydrogen. The formation energy is from the elements' crystals and molecules, whose runs had their own cutoff and k-meshes, with no correction. The electrons' responses are plain r²SCAN's. The spectrum is of independent electrons on a finer mesh, with the empty bands raised by HSE06's shift. The index is at 633 nm, from ε∞ in a finite field, with that spectrum's dispersion. A defect's absorption can pull a cell's index below √ε∞.", "check_against_measurements": {"summary": "Against measurements on deposited films, at their measured densities, this method's mean error, and its root-mean-square error in a change, were: Young's modulus 15% high and 31% (9 cases, and 4 with no value); index 31% high and 76% (10 cases, and 7 with no value); dielectric constant κ 4% low and 23% (13 cases, and 1 with no value). Over amorphous materials of all sorts, they were 1% high and 2% for 50 bond lengths, and 1% high and 13% for 53 coordination numbers. The index did no better than predicting no change. No formation energy or thermal conductivity was compared.", "properties": {"Young's modulus": {"bar": "missed, with an error in a change of 31%, against a bar of 22% and 143% for predicting no change", "least_change_taken_as_resolved": "37%"}, "dielectric constant κ": {"bar": "missed, with an error in a change of 23%, against a bar of 15% and 40% for predicting no change", "least_change_taken_as_resolved": "27%"}, "mean bond length": {"bar": "missed, with an error in a change of 2.7% among films, against a bar of 2% and 22% for predicting no change", "least_change_taken_as_resolved": "4%"}, "mean coordination number": {"bar": "missed, with an error in a change of 13% (15% among films), against a bar of 10% and 69% for predicting no change", "least_change_taken_as_resolved": "17%"}}, "failed": {"refractive index": "an error in a change of 76%, against a bar of 3.5% and 18% for predicting no change"}}, "atoms_in_the_cell": {"H": 22, "N": 44, "Si": 48}, "density_g_per_cm3": 2.081, "youngs_modulus_gpa": 101.262, "mean_coordination": 3.5, "mean_bond_length_angstrom": 1.819, "formation_energy_ev_per_atom": -0.637, "pressure_gpa": -1.984, "bulk_modulus_gpa": 65.405, "shear_modulus_gpa": 40.767, "failures": [], "structure_from_the_learned_potential": {"cubic_cell_side_angstrom": 11.66, "positions_angstrom": {"H": [[5.977, 5.512, 9.441], [2.128, 6.679, 2.542], [11.365, 8.763, 0.648], [6.623, 7.047, 4.726], [8.639, 4.711, 10.991], [0.302, 6.913, 10.853], [10.855, 1.531, 4.235], [2.241, 8.368, 4.067], [11.295, 3.855, 3.746], [10.798, 0.54, 8.548], [0.144, 4.122, 1.233], [8.857, 10.784, 3.661], [7.405, 1.587, 6.264], [6.381, 3.659, 6.378], [1.641, 8.908, 2.094], [9.246, 4.637, 6.156], [4.308, 8.16, 0.455], [9.153, 8.727, 2.441], [2.856, 11.654, 2.21], [6.989, 5.928, 2.223], [8.91, 5.744, 8.279], [6.189, 6.861, 0.184]], "N": [[2.711, 3.576, 0.831], [4.01, 10.833, 10.091], [10.196, 0.301, 11.087], [4.191, 1.102, 0.674], [1.778, 6.719, 8.694], [2.987, 7.928, 6.577], [11.351, 4.91, 7.816], [0.785, 4.429, 10.32], [1.14, 2.788, 5.602], [0.84, 2.331, 8.467], [0.781, 1.977, 11.337], [4.412, 5.701, 1.757], [4.568, 3.556, 8.332], [4.073, 8.167, 9.467], [0.712, 0.205, 6.18], [2.213, 9.797, 8.304], [9.959, 2.825, 9.626], [4.177, 2.131, 3.138], [1.298, 2.026, 2.761], [2.143, 5.437, 6.165], [3.869, 3.197, 5.731], [5.678, 8.183, 2.469], [5.173, 0.543, 5.398], [2.927, 0.915, 7.482], [5.522, 9.292, 4.979], [5.843, 10.28, 0.406], [2.056, 9.109, 11.168], [0.598, 11.135, 1.261], [5.631, 1.123, 8.16], [7.079, 3.131, 9.549], [4.754, 10.051, 7.524], [5.118, 11.053, 2.89], [3.251, 1.936, 9.954], [4.077, 6.736, 4.324], [4.796, 3.933, 11.147], [6.373, 0.727, 10.82], [1.196, 11.57, 10.157], [6.699, 9.902, 9.392], [2.555, 4.378, 3.596], [2.797, 6.243, 11.215], [4.923, 5.778, 6.714], [2.98, 10.443, 5.445], [0.413, 9.061, 5.776], [8.269, 0.516, 8.928]], "Si": [[5.009, 4.04, 6.744], [0.961, 3.568, 0.157], [9.819, 1.03, 9.502], [7.359, 1.522, 0.621], [1.971, 0.153, 4.846], [4.977, 9.677, 9.193], [3.266, 5.903, 3.059], [3.813, 2.527, 11.441], [11.428, 10.466, 6.544], [3.74, 5.035, 0.335], [9.821, 5.615, 7.118], [4.77, 10.754, 4.562], [5.63, 4.095, 9.614], [5.872, 6.675, 1.61], [9.925, 9.477, 7.922], [4.889, 11.555, 11.344], [11.452, 3.653, 9.022], [0.235, 2.558, 4.091], [5.146, 1.055, 2.163], [1.588, 1.548, 9.841], [0.897, 6.074, 7.322], [8.919, 11.381, 0.485], [4.087, 1.877, 8.418], [1.471, 0.255, 2.588], [3.952, 1.686, 4.85], [7.726, 10.525, 7.98], [6.866, 1.438, 9.297], [5.457, 7.798, 4.13], [3.352, 7.908, 11.059], [6.448, 6.64, 6.906], [5.987, 9.115, 6.665], [8.503, 3.302, 10.561], [3.546, 6.448, 5.964], [3.225, 10.808, 7.247], [2.092, 8.872, 5.417], [6.148, 9.852, 2.049], [2.312, 10.342, 9.966], [0.992, 9.436, 0.889], [7.152, 10.641, 10.9], [10.98, 7.755, 6.649], [2.365, 3.981, 5.321], [1.314, 1.638, 6.963], [2.735, 2.989, 2.587], [8.527, 10.078, 2.387], [6.4, 0.565, 6.681], [2.755, 8.104, 8.281], [0.183, 0.365, 11.511], [1.347, 6.077, 10.243]]}}, "structure_relaxed_by_dft": {"cubic_cell_side_angstrom": 11.66, "positions_angstrom": {"H": [[5.883, 5.598, 9.412], [2.091, 6.671, 2.536], [11.351, 8.769, 0.663], [6.584, 6.928, 4.792], [8.704, 4.633, 11.012], [0.274, 6.912, 10.814], [10.822, 1.495, 4.263], [2.182, 8.303, 4.099], [11.282, 3.841, 3.745], [10.796, 0.553, 8.609], [0.128, 4.145, 1.211], [8.623, 11.093, 3.69], [7.37, 1.571, 6.164], [6.368, 3.549, 6.309], [1.667, 8.903, 2.101], [9.37, 4.572, 6.025], [4.3, 8.179, 0.521], [9.189, 9.042, 2.583], [2.878, 11.589, 2.277], [6.965, 5.841, 2.299], [8.943, 5.765, 8.116], [6.205, 6.805, 0.203]], "N": [[2.702, 3.582, 0.842], [4.0, 10.843, 10.113], [10.213, 0.326, 11.111], [4.165, 1.126, 0.722], [1.833, 6.702, 8.704], [3.008, 7.89, 6.598], [11.4, 4.93, 7.78], [0.828, 4.426, 10.288], [1.148, 2.745, 5.579], [0.903, 2.341, 8.44], [0.797, 1.985, 11.32], [4.395, 5.7, 1.764], [4.539, 3.562, 8.309], [4.083, 8.175, 9.518], [0.722, 0.166, 6.199], [2.225, 9.776, 8.309], [10.019, 2.878, 9.505], [4.09, 2.072, 3.177], [1.261, 2.004, 2.758], [2.161, 5.427, 6.152], [3.83, 3.139, 5.745], [5.747, 8.148, 2.487], [5.13, 0.478, 5.407], [2.947, 0.877, 7.494], [5.583, 9.261, 5.035], [5.845, 10.329, 0.397], [2.054, 9.114, 11.177], [0.635, 11.137, 1.252], [5.64, 1.139, 8.141], [7.052, 3.221, 9.461], [4.77, 9.974, 7.556], [4.92, 10.896, 2.913], [3.274, 1.931, 9.958], [4.06, 6.754, 4.31], [4.739, 3.973, 11.091], [6.334, 0.805, 10.801], [1.205, 11.573, 10.156], [6.698, 9.953, 9.426], [2.554, 4.366, 3.6], [2.777, 6.266, 11.245], [4.959, 5.691, 6.617], [2.979, 10.392, 5.47], [0.418, 9.043, 5.831], [8.256, 0.543, 8.916]], "Si": [[5.015, 3.968, 6.714], [0.956, 3.577, 0.136], [9.772, 1.087, 9.517], [7.405, 1.85, 0.541], [1.94, 0.074, 4.867], [4.999, 9.689, 9.246], [3.242, 5.9, 3.055], [3.828, 2.527, 11.458], [11.437, 10.44, 6.637], [3.731, 5.042, 0.334], [9.899, 5.565, 6.999], [4.752, 10.667, 4.588], [5.604, 4.156, 9.57], [5.893, 6.623, 1.641], [9.932, 9.498, 8.016], [4.88, 11.616, 11.364], [11.496, 3.659, 8.972], [0.201, 2.528, 4.09], [5.217, 1.025, 2.25], [1.616, 1.548, 9.83], [0.954, 6.1, 7.309], [8.861, 11.619, 0.502], [4.11, 1.871, 8.421], [1.491, 0.248, 2.576], [3.932, 1.64, 4.865], [7.627, 10.386, 7.858], [6.889, 1.493, 9.286], [5.462, 7.796, 4.15], [3.357, 7.922, 11.102], [6.492, 6.582, 6.669], [6.038, 8.992, 6.725], [8.531, 3.259, 10.459], [3.579, 6.424, 5.956], [3.271, 10.769, 7.271], [2.088, 8.825, 5.456], [6.077, 9.873, 2.049], [2.316, 10.342, 9.968], [0.993, 9.428, 0.893], [7.157, 10.782, 10.887], [11.023, 7.77, 6.696], [2.355, 3.962, 5.314], [1.356, 1.608, 6.96], [2.719, 2.966, 2.593], [8.427, 10.319, 2.428], [6.419, 0.545, 6.674], [2.801, 8.094, 8.304], [0.192, 0.375, 11.503], [1.352, 6.081, 10.242]]}}, "run_times": ["melt and quenches on learned NEPs in LAMMPS, and an anneal on PET-MAD-S 1.6, 6 runs (114 to 117 atoms): 3,405 to 7,269 s each on 4 vCPUs (AMD EPYC, Intel Xeon).", "r²SCAN+rVV10 relaxation in VASP, 6 runs (114 to 117 atoms): 596 to 3,532 s each on 16 vCPUs (AMD EPYC, Intel Xeon).", "r²SCAN response to a field in VASP, 4 runs (114 to 117 atoms): 927 to 1,803 s each on 16 vCPUs (AMD EPYC, Intel Xeon).", "r²SCAN response to a field in VASP (again, by damped steps, as the Born charges had missed their sum rule), 4 runs (114 to 117 atoms): 2,874 to 10,076 s each on 16 vCPUs (AMD EPYC).", "r²SCAN+rVV10 force constants in VASP, 4 runs (114 to 117 atoms): 700 to 1,203 s each on 16 vCPUs (AMD EPYC, Intel Xeon).", "r²SCAN+rVV10 elastic constants in VASP, 6 runs (114 to 117 atoms): 1,250 to 2,922 s each on 16 vCPUs (AMD EPYC, Intel Xeon).", "HSE06 levels in VASP, 4 runs (114 to 117 atoms): 100 to 144 s each on 16 vCPUs (AMD EPYC, Intel Xeon).", "r²SCAN optical spectrum in VASP, 4 runs (114 to 117 atoms): 368 to 759 s each on 16 vCPUs (AMD EPYC, Intel Xeon)."]}